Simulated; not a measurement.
{"formula": "HfCuGe", "space_group": "Pnma", "property": "surface energy and work function", "of": {"face": "(1 0 0)", "terminations": ["Hf, with Hf at 0.15 Å beneath it as cut", "Cu, with Ge at 0.34 Å beneath it as cut"]}, "method": {"name": "r²SCAN on a slab", "program": "dft", "known_error": "In our r²SCAN tests, work functions were 0.2 eV too low on average and up to 0.7 (37 faces of 16 crystals), and five elements' mean surface energies within 21% of measurement; compounds' are untested."}, "notes": ["The surface stress is rough: in our test on one face of a metal, it went from 0.8 to 1.9 N/m with the mesh and the thickness.", "The cut breaks 20.6 Hf–Cu (2.85 to 3.02 Å), 17.2 Hf–Ge (2.78 to 2.84 Å), 6.9 Cu–Ge (2.55 Å) and 6.9 Hf–Hf (3.35 Å) bonds per nm², for the two new faces together.", "The slab's two sides differ, so its energy and stress are their means, and any pair of numbers is in the order of the terminations.", "The slab is bare and stoichiometric. A learned potential (PET-OMat) chose its cut and starting positions, from which r²SCAN relaxed it, with its middle held. A reconstruction may have been missed, and no other thickness was tried.", "The values leave out spin–orbit coupling.", "The remaining notes are on the crystal's structure and ground state.", "A real form can lie above another if it is made at high pressure or temperature. DFT can also misrank two forms, as r²SCAN puts rutile above anatase, and hcp Co above bcc."], "caution": "The crystal's structure or ground state is in some doubt; see the notes after the results.", "values": {"mean_surface_energy_J_per_m2": 2.02, "work_function_eV": [3.76, 4.72], "mean_tensile_surface_stress_averaged_over_directions_N_per_m": 1.6, "outer_atoms_move_out_from_slab_middle_A": [{"Hf": -0.12}, {"Cu": -0.31}]}, "structure": {"cell": {"a": 6.477, "b": 3.944, "c": 7.374}, "sites": [["Hf", "4c", 0.0113, 0.25, 0.1928], ["Cu", "4c", 0.1697, 0.25, 0.5776], ["Ge", "4c", 0.2776, 0.25, 0.8977]], "relaxed_in": "r²SCAN", "starting_structure": "a calculated one from the Materials Project", "slab": {"atoms": 24, "thickness_A": 13.0, "surface_cell": {"a": 3.94, "b": 7.37, "gamma": 90.0}}}, "ground_state": {"method": "r²SCAN", "program": "dft", "energy_above_hull_meV_per_atom": 16, "magnetic_order": "none"}, "notes_on_the_results": {"notes": ["Another cut of this face gives 2.12 J/m², as the mean of its two sides.", "Another cut of this face gives 2.21 J/m².", "The remaining notes are on the crystal's structure and ground state.", "The crystal lies 16 meV per atom above another structure of this formula, one from the Materials Project in space group I4/mmm."]}, "run_times": {"this_property": ["The learned potential PET-OMat, first guess at the structure, which DFT may not use (12 atoms): 7 s on 4 vCPUs (AMD EPYC).", "The learned potential PET-OMat, screening and relaxations of candidate slabs, 3 runs (at most 112 atoms): from 46 s (1 face) to 2.3 min (13 faces) on 16 vCPUs, summing to 3.9 min.", "r²SCAN relaxation in a fixed cell (60 atoms, 20 k-points, cell with vacuum, 5 steps): 6 s on one H100 GPU.", "r²SCAN single point, 2 runs: 25 s (12 atoms, 1,134 k-points) and 2.4 min (60 atoms, 48 k-points, cell with vacuum) on 16 vCPUs (Intel Xeon).", "r²SCAN single point (12 atoms, 1,248 k-points): 2.8 min on 4 vCPUs (Intel Xeon 6975P-C).", "r²SCAN relaxation in a fixed cell (24 atoms, 60 k-points, cell with vacuum, 5 steps): 56 s on 4 vCPUs (AMD EPYC 9R45).", "r²SCAN relaxation in a fixed cell, 3 runs (cell with vacuum): from 58 s (24 atoms, 50 k-points, 5 steps) to 7.8 min (48 atoms, 30 k-points, 6 steps) on 16 vCPUs (Intel Xeon), summing to 10 min.", "r²SCAN single point (24 atoms, 126 k-points, cell with vacuum): 2.0 min on 4 vCPUs (Intel Xeon 6975P-C).", "r²SCAN single point, 5 runs: from 30 s (24 atoms, 112 k-points, cell with vacuum) to 4.3 min (48 atoms, 56 k-points, cell with vacuum) on 16 vCPUs, summing to 10 min.", "Together these used 7.7 vCPU-hours and 6 s of an H100.", "These runs were for 5 cuts of its faces together."]}}